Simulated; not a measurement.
{"formula": "MgPd2Zn2", "space_group": "C2/m", "property": "electric field gradients and quadrupole couplings", "method": {"name": "r²SCAN", "program": "our DFT code", "known_error": "In our tests on 74 crystals, 83 quadrupole couplings of various elements lay typically 10% from the measured ones, and within 25% four times in five, though small ones can be far off."}, "notes": ["The gradients are for atoms at rest. Vzz is the tensor's principal value of largest size. A coupling is the size of eQVzz/h, for the isotope's tabulated quadrupole moment Q (Stone, IAEA, INDC(NDS)-0833, 2021).", "The gradient at Pd is what is left of large parts that cancel. In our repeats of gradients over 0.3 × 10²¹ V/m² that passed our other checks, our DFT code's and VASP's sizes differed by over a quarter at 3 of 36 sites of Pd and 12 of 55 of Pt."], "caution": "Some of these results are doubtful; see the notes after them.", "values": {"sites": {"Mg": {"Vzz_1e21_V_per_m2": 1.49, "asymmetry": 0.15, "isotope": "25Mg", "quadrupole_coupling_size_MHz": 7.17, "highest_NQR_line_MHz": 2.14}, "Pd": {"Vzz_1e21_V_per_m2": -6.96, "asymmetry": 0.05, "isotope": "105Pd", "quadrupole_coupling_size_MHz": 111, "highest_NQR_line_MHz": 33.3}, "Zn": {"Vzz_1e21_V_per_m2": 0.8, "asymmetry": 0.83, "Vzz_axis": "along c", "isotope": "67Zn", "quadrupole_coupling_size_MHz": 2.35, "highest_NQR_line_MHz": 0.638}}}, "structure": {"cell": {"a": 7.481, "b": 4.246, "c": 5.329, "beta": 119.44}, "sites": [["Mg", "2a", 0, 0, 0], ["Pd", "4i", 0.4036, 0, 0.1993], ["Zn", "4i", 0.203, 0, 0.6186]], "relaxed_in": "r²SCAN", "starting_structure": "a calculated one from the Alexandria database"}, "ground_state": {"method": "r²SCAN", "program": "our DFT code", "energy_above_hull_meV_per_atom": 54, "magnetic_order": "none"}, "notes_on_the_results": {"notes": ["At Zn, a coarser mesh of k-points changes the gradient by 6%.", "At Mg and Pd, a coarser mesh of k-points may change the gradient by up to a quarter, or by 0.04 × 10²¹ V/m² where it is small.", "Where the asymmetry is near 1, Vzz's sign and axis say little."]}, "run_times": {"this_property": ["Our DFT code, r²SCAN single point with electric field gradients, 2 runs (5 atoms): 15 s (2,560 k-points) and 25 s (5,415 k-points) on 16 vCPUs (AMD EPYC)."]}}